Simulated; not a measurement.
{"formula": "Ti2CoRhAs2", "space_group": "Pm", "property": "orbital make-up of the electronic states", "method": {"name": "r²SCAN, with Löwdin's projections of the states", "program": "our DFT code", "known_error": "In our tests on 61 crystals, our DFT code and VASP agreed within 0.05 eV on a centre and 1 point on a share nine times in ten, but another choice of orbitals often changes a share by 10 to 60% of itself, and typically moves a centre by 0.1 eV, or by 0.3 for an early metal's d and 0.7 for a metal's p."}, "notes": ["Our DFT code projects the states on free atoms' orbitals, made orthogonal by Löwdin's method, and our own script averages over energy, so counts and shares are approximate.", "A shell's centre is the mean energy of the middle 80% of its filled states, over all its element's atoms, and its marks are the means around their 10% and 90% points. Its count includes its share of the bonds, so a formally empty shell has one too.", "Energies are from the valence-band top, and states are counted down to −12 eV, or −17 for Ti 3d, As 4s and As 4p. A shell may have gaps between its marks, so its centre is a mean and needn't be a level. Weight in a distant band can pull a mark far out, and the centre too.", "The shares of the highest filled and the lowest empty state are means over any states that are degenerate with them. Those within 0.3 eV can differ, since a flatter band nearby can outweigh that state.", "The rest of the states lies in shells that aren't named, such as most elements' outer s, or in no orbital, as between the atoms. Most metals' empty p shells aren't projected on, so their neighbours' counts and shares take in part of that weight.", "The remaining notes are on the crystal's structure and ground state.", "r²SCAN puts the magnetic metals Cr, Fe and Co too low in energy beside many of their compounds, so one that has been made can seem unstable, most of all where that element is among its competing phases."], "values": {"filled_shells": {"Ti 3d": {"electrons_per_atom": 2.9, "centre_eV": -1.98, "lower_mark_eV": -5.3, "upper_mark_eV": -0.5}, "Co 3d": {"electrons_per_atom": 8.0, "centre_eV": -1.81, "lower_mark_eV": -3.6, "upper_mark_eV": -0.8}, "Rh 4d": {"electrons_per_atom": 8.3, "centre_eV": -3.16, "lower_mark_eV": -5.1, "upper_mark_eV": -1.5}, "As 4s": {"electrons_per_atom": 1.6, "centre_eV": -11.77, "lower_mark_eV": -12.3, "upper_mark_eV": -8.6}, "As 4p": {"electrons_per_atom": 3.9, "centre_eV": -3.97, "lower_mark_eV": -5.7, "upper_mark_eV": -1.0}}, "shares_within_0.3_eV_of_the_valence_band_top_percent": {"Ti 3d": 67, "As 4p": 14, "Co 3d": 8, "Rh 4d": 5, "the rest": 5}, "shares_within_0.3_eV_of_the_conduction_band_bottom_percent": {"Ti 3d": 56, "Co 3d": 26, "As 4p": 9, "Rh 4d": 6, "As 4s": 1, "the rest": 2}, "shares_of_the_highest_filled_state_percent": {"Ti 3d": 76, "As 4p": 10, "Co 3d": 5, "Rh 4d": 3, "the rest": 6}, "shares_of_the_lowest_empty_state_percent": {"Ti 3d": 44, "Co 3d": 39, "As 4p": 10, "Rh 4d": 6, "the rest": 2}}, "structure": {"cell": {"a": 7.015, "b": 4.027, "c": 13.42, "beta": 99.64}, "sites": [["Ti", "1a", 0, 0, 0], ["Ti", "1a", 0.2406, 0, 0.7489], ["Ti", "1a", 0.4881, 0, 0.4868], ["Ti", "1a", 0.7526, 0, 0.2481], ["Ti", "1b", 0.2358, 0.5, 0.246], ["Ti", "1b", 0.48, 0.5, 0.9934], ["Ti", "1b", 0.7389, 0.5, 0.7446], ["Ti", "1b", 0.9893, 0.5, 0.4869], ["Co", "1a", 0.0566, 0, 0.1851], ["Co", "1a", 0.2997, 0, 0.9334], ["Co", "1a", 0.8048, 0, 0.4281], ["Co", "1b", 0.3011, 0.5, 0.4268], ["Rh", "1a", 0.5505, 0, 0.6794], ["Rh", "1b", 0.052, 0.5, 0.681], ["Rh", "1b", 0.555, 0.5, 0.1831], ["Rh", "1b", 0.8036, 0.5, 0.9345], ["As", "1a", 0.1178, 0, 0.3683], ["As", "1a", 0.3564, 0, 0.1178], ["As", "1a", 0.6037, 0, 0.8719], ["As", "1a", 0.8619, 0, 0.6089], ["As", "1b", 0.1236, 0.5, 0.8731], ["As", "1b", 0.3599, 0.5, 0.6081], ["As", "1b", 0.6179, 0.5, 0.3731], ["As", "1b", 0.8788, 0.5, 0.1252]], "relaxed_in": "r²SCAN", "starting_structure": "a calculated one from the Open Quantum Materials Database"}, "ground_state": {"method": "r²SCAN", "program": "our DFT code", "energy_above_hull_meV_per_atom": 17, "magnetic_order": "none"}, "notes_on_the_results": {"notes": ["The remaining notes are on the crystal's structure and ground state.", "At its size, the gap in r²SCAN is typically 20 to 40% too narrow, by our tests, and can be under half the real one."]}, "run_times": {"this_property": ["Our DFT code, r²SCAN single point with density of states (24 atoms, 72 k-points, 560-point k-mesh for the density of states): 3.1 min on 16 vCPUs (AMD EPYC)."]}}